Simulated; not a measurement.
{"formula": "PtSc6Se3S2", "space_group": "C2/m", "property": "optical response and colour of a metal", "method": {"name": "r²SCAN", "program": "dft", "known_error": "In our tests on 21 metals, its reflectance near 633 nm missed the measured one by 4 percentage points in the median, but by 19 to 28 in copper, TiN and AuAl₂, and in an earlier test by 38 in VN."}, "notes": ["The spectrum is that of independent particles, without local fields or spin–orbit coupling. The free electrons' damping isn't calculated, but taken as 0.1 eV. The transitions between bands are smeared by 0.1 eV, and their lifetimes, which would smooth peaks and dips, are left out.", "A reflectance is a flat surface's at normal incidence, and the colour is that of its mirror reflection in daylight. They and ε are means over polarisations. The film is free-standing and has that mean ε, and the sunlight is AM1.5G. The sphere is far smaller than the wavelength, and a value for a range is a mean over photon energy. The dip is the lowest clear local minimum from 390 to 750 nm, and its place is only rough.", "The lowest plasmon is taken as the first energy at which ε₁ rises through zero with an ε₂ under 2, or under 5 if that zero is sharp. The strongest peak of energy loss can lie far higher. Over 8 eV ε₁ often grazes zero, so the plasmon can be many eV wide, and another zero could have counted. Its energy hasn't been tested against measurement."], "structure": {"cell": {"a": 16.715, "b": 3.753, "c": 7.722, "beta": 103.52}, "sites": [["Pt", "2a", 0, 0, 0], ["Sc", "4i", 0.1637, 0, 0.0963], ["Sc", "4i", 0.1716, 0, 0.5718], ["Sc", "4i", 0.4969, 0, 0.7618], ["Se", "2c", 0, 0, 0.5], ["Se", "4i", 0.3309, 0, 0.169], ["S", "4i", 0.3316, 0, 0.6627]], "relaxed_in": "r²SCAN", "starting_structure": "a calculated one from the Alexandria database"}, "values": {"unscreened_plasma_energy_of_free_electrons_eV": 2.57, "least_unscreened_plasma_energy_over_polarisations_eV": 1.96, "polarisation_of_plasmon_and_onset": "in the direction in which the crystal conducts best", "lowest_plasmon_eV": 17.88, "interband_onset_eV": null, "reflectance_percent": {"450 nm": 21, "550 nm": 37, "633 nm": 46, "650 nm": 46}, "permittivity_at_633_nm": {"ε1": -2.3, "ε2": 8.1}, "dip_in_reflectance": {"wavelength_nm": 400, "reflectance_percent": 16}, "interband_ε2": {"0.5 eV": 60, "0.75 eV": 34, "1 eV": 27, "1.25 eV": 17, "1.5 eV": 10, "2 eV": 7.6, "3 eV": 3.1, "5 eV": 8.7}, "plasmonic_quality_−ε1/ε2_at_633_nm": 0.28, "colour_CIELAB": {"L*": 67, "a*": 4, "b*": 23, "C*": 23}, "sunlight_absorbed_by_an_opaque_piece_percent": 50, "daylight_through_a_10_nm_film_percent": 56, "width_of_hyperbolic_range_eV": 0.0, "absorption_of_a_small_sphere_in_water_um2_per_um3": {"400 to 700 nm": 28, "700 to 1350 nm": 11}, "mean_interband_ε2_from_800_to_2500_nm": 27}, "ground_state": {"method": "r²SCAN", "program": "dft", "energy_above_hull_meV_per_atom": 57, "magnetic_order": "none"}, "notes_on_the_results": {"notes": ["The free electrons' plasma energy is 2.57 eV (3.0 along b, 2.6 nearly perpendicular to the ab plane and 2.0 at 5° from a). The plasmon is given for light polarised in the direction in which the crystal conducts best. That polarisation's ε₁ first rises through zero at 2.37 eV, but with an ε₂ of 4.4 that is too damped to count as a plasmon. With such a loss a zero counts only if its width is under a fifth of its energy, and this one's width is 1.35 eV. The lowest zero that is sharp, or has little loss, is the plasmon at 17.88 eV.", "Up to 8 eV, the mean ε₂ of the transitions between bands has a local peak of 9.0 at 5.3 eV. For light polarised in the direction in which the crystal conducts best, the ε₂ of the transitions between bands is already over 1 at 0.3 eV, the lowest energy that is looked at, so no onset is given. A clear window, in which it stays under 1 just above the plasmon, is looked for only where the plasmon lies under 5 eV.", "At 633 nm, depending on the polarisation, the reflectance runs from 44 to 50%, a contrast of 6 points.", "Between 0.5 and 5 eV, a small sphere of it in water absorbs with its most prominent peak at 2.32 eV, where its cross-section for each volume is 36 μm² per μm³ and ε is −0.74 + 4.6i for the polarisation that absorbs most. The sphere's plasmon needs ε₁ near −3.5 and a small ε₂.", "From 5.98 eV to 6.68 eV, ε₁ is negative for one polarisation and positive for another, and that is the widest of several such stretches. But to count as hyperbolic it has to be larger in size than ε₂ in both, and no such range is 0.05 eV wide. Within that stretch it comes nearest at 6.33 eV, where ε is −0.53 + 8.1i at 4° from c and 0.52 + 7.7i along b."]}, "run_times": {"this_property": ["r²SCAN single point with independent-particle optics (12 atoms, 288 k-points, 144-point k-mesh for the optics, 176 bands, k·p interpolation between the k-points): 64 s on 16 vCPUs (Intel Xeon)."]}}